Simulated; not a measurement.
{"formula": "CaGeSe2", "space_group": "Pm", "property": "Seebeck coefficient against doping and temperature", "of": {"carriers": "holes"}, "method": {"name": "Boltzmann equation at a constant relaxation time, on r²SCAN's bands with spin–orbit coupling and without rVV10", "program": "The DFT code and BoltzTraP2 26.3.1", "known_error": "In our tests on 18 doped crystals with gaps under 1 eV in r²SCAN, it missed 76 measured coefficients by 24 μV/K in the median, and nine in ten by under 100."}, "notes": ["BoltzTraP2 interpolated the bands from 647 k-points that symmetry leaves distinct, and misses further points near the edges by about 1 meV.", "Each mass is that of one parabolic band with as many holes and the same conductivity or Seebeck coefficient. Those are of the holes alone, and count the undoped crystal's own among them.", "The values without an axis are for grains of all orientations side by side. In so low a symmetry the axes are the conductivity's principal ones, which are found anew at each doping and temperature.", "While one sign of carrier conducts, the coefficient depends on how the relaxation time changes with energy, and not on its length. The second set of values has scattering in proportion to the density of states, which in doped crystals missed measurements by more, nearly always falling short, and sometimes had the wrong sign.", "Doping only moves the Fermi level in the static crystal's bands, which is crude at 10²¹ per cm³. Phonon drag and polarons are left out, and whether the crystal can be so doped or so heated isn't calculated."], "caution": "Some of these results are doubtful; see the notes after them.", "values": {"net_doping_per_cm3": [1e+18, 1e+19, 1e+20, 1e+21], "seebeck_coefficient_microvolt_per_K": {"300 K": [363, 195, 108, 36], "600 K": [529, 339, 184, 72], "900 K": [556, 421, 241, 103]}, "seebeck_coefficient_with_scattering_by_density_of_states_microvolt_per_K": {"300 K": [268, 94, 27, 5], "600 K": [393, 205, 78, 20], "900 K": [406, 287, 129, 37]}, "seebeck_coefficient_by_axis_microvolt_per_K": {"best conducting": {"300 K": [353, 186, 111, 37], "600 K": [527, 339, 188, 72], "900 K": [556, 425, 246, 104]}, "second": {"300 K": [383, 214, 114, 30], "600 K": [542, 350, 182, 63], "900 K": [556, 420, 235, 96]}, "third": {"300 K": [357, 183, 78, 49], "600 K": [502, 312, 167, 91], "900 K": [557, 411, 241, 121]}}, "conductivity_over_relaxation_time_1e18_per_ohm_m_s": {"300 K": [0.095, 0.87, 6.9, 56], "600 K": [0.075, 0.73, 6.6, 55], "900 K": [0.071, 0.65, 6.2, 53]}, "conductivity_over_relaxation_time_by_axis_1e18_per_ohm_m_s": {"best conducting": {"300 K": [0.15, 1.3, 9.8, 89], "600 K": [0.11, 1.1, 9.6, 87], "900 K": [0.11, 0.97, 9.3, 83]}, "second": {"300 K": [0.091, 0.89, 8.4, 58], "600 K": [0.083, 0.82, 7.9, 57], "900 K": [0.081, 0.75, 7.2, 56]}, "third": {"300 K": [0.045, 0.41, 2.5, 20], "600 K": [0.03, 0.29, 2.3, 21], "900 K": [0.026, 0.24, 2.2, 21]}}, "undoped_seebeck_coefficient_microvolt_per_K": {"600 K": -79, "900 K": -63}, "undoped_seebeck_coefficient_with_scattering_by_density_of_states_microvolt_per_K": {"600 K": -132, "900 K": -192}, "undoped_seebeck_coefficient_by_axis_microvolt_per_K": {"best conducting": {"600 K": -105, "900 K": -84}, "second": {"600 K": -95, "900 K": -56}, "third": {"600 K": 99, "900 K": 17}}, "undoped_conductivity_over_relaxation_time_1e18_per_ohm_m_s": {"600 K": 0.00082, "900 K": 0.028}, "undoped_conductivity_over_relaxation_time_by_axis_1e18_per_ohm_m_s": {"best conducting": {"600 K": 0.0012, "900 K": 0.043}, "second": {"600 K": 0.00093, "900 K": 0.032}, "third": {"600 K": 0.00027, "900 K": 0.0091}}, "undoped_carriers_of_each_sign_per_cm3": {"600 K": 4900000000000000.0, "900 K": 1.8e+17}, "fermi_level_below_the_valence_band_top_eV": {"300 K": [-0.04, 0.03, 0.15, 0.4], "600 K": [-0.16, -0.03, 0.11, 0.39], "900 K": [-0.31, -0.13, 0.07, 0.37]}, "conductivity_mass_in_electron_masses": {"300 K": [0.3, 0.32, 0.41, 0.5], "600 K": [0.38, 0.39, 0.43, 0.51], "900 K": [0.43, 0.43, 0.45, 0.53]}, "seebeck_mass_in_electron_masses": {"300 K": [0.36, 0.43, 0.85, 1.2], "600 K": [0.66, 0.7, 0.89, 1.2], "900 K": [0.87, 0.89, 0.98, 1.2]}, "highest_power_factor_over_relaxation_time_1e10_W_per_m_K2_s": {"300 K": 8.9, "600 K": 28, "900 K": 57}, "doping_at_that_power_factor_per_cm3": {"300 K": 2e+20, "600 K": 1e+21, "900 K": 1e+21}, "seebeck_coefficient_at_that_power_factor_microvolt_per_K": {"300 K": 89, "600 K": 72, "900 K": 103}, "with_a_coefficient_of_at_least_100_microvolt_per_K": {"highest_power_factor_over_relaxation_time_1e10_W_per_m_K2_s": {"300 K": 8.6, "600 K": 27}, "doping_at_that_power_factor_per_cm3": {"300 K": 1e+20, "600 K": 4e+20}, "seebeck_coefficient_at_that_power_factor_microvolt_per_K": {"300 K": 101, "600 K": 105}}, "gap_of_these_bands_eV": 0.87}, "structure": {"cell": {"a": 4.203, "b": 4.056, "c": 5.879, "beta": 91.19}, "sites": [["Ca", "1a", 0, 0, 0], ["Ge", "1b", 0.4433, 0.5, 0.5369], ["Se", "1a", 0.0406, 0, 0.5036], ["Se", "1b", 0.4957, 0.5, 0.9758]], "relaxed_in": "r²SCAN+rVV10", "starting_structure": "a calculated one from the Alexandria database"}, "ground_state": {"method": "r²SCAN+rVV10", "program": "dft", "energy_above_hull_meV_per_atom": 37, "magnetic_order": "none"}, "notes_on_the_results": {"notes": ["The undoped crystal's own electrons and holes change the coefficient by 10 μV/K or more up to 10¹⁸ per cm³ at 900 K, and the second set's often at heavier doping and lower temperature too. Those values hang on the gap, and on giving electrons and holes the same relaxation time. r²SCAN usually makes a gap too narrow. HSE06 gives these bands a gap of 1.05 eV.", "The bands have a gap of 0.87 eV, against a gap of 0.96 eV without spin–orbit coupling.", "Within 0.3 eV of their top, the valence bands have maxima at a point near k = (0.5, 0.05, −0.5) (2 valleys, in one spin–orbit branch) and at the zone-boundary point k = (0, 0.5, 0.5) (one valley, 0.17 eV lower). Here k is in the reciprocal axes of the conventional cell. Valleys with a barrier of under 15 meV between them count as one. Where the coupling parts the spins, a valley that is named for a point may lie beside it.", "The undoped values hang on the gap, and the coefficient above all on the assumption that electrons and holes have the same relaxation time. At 600 K they hold only for a perfect crystal, since a real one's defects can outnumber so few carriers. At 300 K the gap is too wide for the sums to give them.", "The highest power factor is sought among the dopings of 10¹⁷ to 10²¹ per cm³ that give the coefficient the carriers' own sign, and leave the Fermi level within 0.5 eV of the gap. At 600 and 900 K it is still rising at one of those limits. At 300 and 600 K its coefficient is under 100 μV/K in size, so the carriers' own conduction of heat would leave a poor thermoelectric.", "The remaining notes are on the crystal's structure and ground state.", "At its size, the gap in r²SCAN+rVV10 is typically 20 to 40% too narrow, by our tests, and can be under half the real one."]}, "run_times": {"this_property": ["r²SCAN single point, 2 runs (4 atoms): 6 s (96 k-points) and 21 s (392 k-points) on 4 vCPUs (Intel Xeon).", "r²SCAN single point with band energies, 4 runs (4 atoms, 96 k-points): from 6 s (bands at 34 k-points) to 12 s (bands at 181 k-points) on 4 vCPUs, summing to 35 s.", "r²SCAN+SOC single point with band energies, 3 runs (4 atoms, 96 k-points): from 31 s (bands at 116 k-points) to 52 s (bands at 293 k-points) on 16 vCPUs (Intel Xeon), summing to 2.0 min.", "BoltzTraP2, band interpolation and Boltzmann transport (4 atoms, 8 bands, 647 irreducible k-points): 8 s on 4 vCPUs (Intel Xeon).", "BoltzTraP2, band interpolation and search for valleys (4 atoms, 8 bands, 647 irreducible k-points): 6 s on 4 vCPUs (Intel Xeon).", "Together these used 37 vCPU-minutes."]}}